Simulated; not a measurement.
{"formula": "Co(H2PO4)2·2H2O", "space_group": "P2_1/c", "property": "a calculation that gave no result", "of": {"calculation": "the peeling of one layer"}, "method": {"name": "the peeling of one layer, for the crystal as relaxed in r²SCAN+U+rVV10 (U = 2.3 eV on Co)", "program": "The DFT code for the ground state"}, "notes": ["Those differ slightly, which adds to the error of any difference between the runs, and can by itself fail a check.", "The remaining notes are on the crystal's structure and ground state.", "In our tests on oxides, the gap in r²SCAN with a U missed measured ones by 0.5 eV on average, and was about as often too wide as too narrow.", "r²SCAN+U+rVV10 can choose the wrong magnetic order, or give one to a crystal that really has none."], "structure": {"cell": {"a": 5.24, "b": 9.897, "c": 8.603, "beta": 124.45}, "sites": [["Co", "2a", 0, 0, 0], ["H", "4e", 0.1268, 0.2224, 0.5105], ["H", "4e", 0.4548, 0.6106, 0.0984], ["H", "4e", 0.4062, 0.5775, 0.3368], ["H", "4e", 0.4155, 0.0461, 0.7295], ["P", "4e", 0.0907, 0.7152, 0.8375], ["O", "4e", 0.0264, 0.1689, 0.8597], ["O", "4e", 0.1323, 0.6329, 0.3655], ["O", "4e", 0.1458, 0.1669, 0.616], ["O", "4e", 0.4049, 0.6406, 0.9735], ["O", "4e", 0.4709, 0.0379, 0.2075]], "relaxed_in": "r²SCAN+U+rVV10 (U = 2.3 eV on Co)", "starting_structure": "a measured one from the Crystallography Open Database"}, "ground_state": {"method": "r²SCAN+U+rVV10", "program": "dft", "energy_above_hull_meV_per_atom": 0, "magnetic_order": "antiferromagnetic"}, "notes_on_the_results": {"notes": ["One of the crystal's layers was to be taken out into vacuum, but its electrons with a U went into other orbitals than they fill in the crystal."]}, "run_times": {"this_calculation": ["r²SCAN+U+rVV10 single point, 2 runs (42 atoms, spin-polarised): 27 s (63 k-points) and 83 s (9 k-points, cell with vacuum) on 16 vCPUs (AMD EPYC).", "r²SCAN+U+rVV10 relaxation in a fixed cell (42 atoms, 9 k-points, spin-polarised, cell with vacuum, 16 steps): 4.1 min on 16 vCPUs (AMD EPYC).", "r²SCAN+U+rVV10 relaxation in a fixed cell (42 atoms, 9 k-points, spin-polarised, cell with vacuum, 16 steps): 35 min on 32 vCPUs (AMD EPYC).", "Together these used 20 vCPU-hours."]}}